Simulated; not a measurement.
{"formula": "WSeS", "space_group": "P-3m1", "property": "point defect", "of": {"defect": "interstitial H"}, "method": {"name": "r²SCAN+rVV10 supercell at one k-point, searched from several starting structures in PBEsol, corrected for its size, and set against HSE06's band edges", "program": "VASP 6.6.1, with our DFT code for the band edges and the permittivity, and pydefect 0.10.1 for the correction", "known_error": "This sort of defect wasn't checked systematically, but donors' levels deeper than 0.1 eV were 0.4 eV from measured ones on average, and anion vacancies' 0.6 eV; formation energies were 0.5 eV off for Schottky and Frenkel pairs, nearly all in halides, and a like calculation of neutral oxygen vacancies was 0.8 eV off."}, "notes": ["Charges from +1 to −1 were calculated, in a supercell of 54 atoms whose images lie 9.7 Å apart. There, at one mean-value k-point, away from Γ, VASP relaxed twelve defect structures with PBEsol, and then, with r²SCAN+rVV10, the best at each charge that the defect held. A relaxation stops, often at its first step in the second functional, once it is predicted to gain under 4 meV more in the first or 8 meV in the second, and that gain is counted. One that runs out of steps may have up to 50 meV left. The size correction (after Kumagai and Oba) uses a static permittivity of 5.9 to 14.1 by axis.", "H₂ is taken as no richer than at 1000 K and 1 bar, and all else is at 0 K. Steam and hydrogen's other gaseous compounds are counted only as solids at 0 K, so in a crystal that hydrogen reduces easily the true formation energy is higher.", "Only its likeliest places were calculated, so a lower one may have been missed. Only the nearest neighbours are listed, so longer bonds may be left out."], "caution": "Some of these results are doubtful; see the notes after them.", "values": {"host_band_gap_eV": 1.39, "stable_charges": null, "transition_levels": [{"charges": "+1/0", "above_valence_band_eV": null, "below_conduction_band_eV": null}, {"charges": "0/-1", "above_valence_band_eV": null, "below_conduction_band_eV": null}], "formation_energy_with_fermi_level_at_valence_band_top_eV": {"+1": 1.34, "0": null, "-1": 3.5}, "formation_energy_with_fermi_level_in_mid_gap_eV": null, "growth_for_these_energies": {"favours_the_defect": "most", "chemical_potentials_from_elements_at_0_K_eV": {"H": -0.71}, "in_equilibrium_with": ["H₂ gas at 1000 K and 1 bar"]}, "unpaired_electrons": {"+1": 0, "0": 1, "-1": 0}}, "structure": {"cell": {"a": 3.234, "c": 12.83}, "sites": [["W", "2d", "1/3", "2/3", 0.2402], ["Se", "2d", "1/3", "2/3", 0.6274], ["S", "2d", "1/3", "2/3", 0.879]], "relaxed_in": "r²SCAN+rVV10", "starting_structure": "a calculated one from the Materials Project"}, "ground_state": {"method": "r²SCAN+rVV10", "program": "our DFT code", "energy_above_hull_meV_per_atom": 11, "magnetic_order": "none"}, "notes_on_the_results": {"notes": ["Aligned by the mean electrostatic potential, HSE06's valence-band top lies 0.21 eV below r²SCAN+rVV10's, and its conduction-band bottom 0.19 eV above r²SCAN+rVV10's, whose gap is 0.99 eV with the supercell's settings. These values leave out spin–orbit coupling, which narrows the ground state's gap by 0.05 eV. Unless it is said below, a deep level stays put while those edges move, so its depth changes by that edge's shift.", "The charges' crossing (+1/−1) lies 1.08 eV above the valence-band top.", "At a charge of +1, it has 3 W at 1.87 to 1.90 Å. At a charge of −1, it has 6 Se at 2.43 to 2.50 Å. At a charge of 0 the defect has the localised electron. 45% of its orbital is on one W, with 16% in all on two more W nearby. The first W's bond to H, of 1.90 Å, lengthens by 0.16 Å, its 3 bonds to S, of 2.41 to 2.44 Å, change by between −0.03 and +0.02 Å, and its 3 bonds to Se, of 2.52 to 2.55 Å, change by between −0.03 and +0.03 Å.", "The following capture's numbers are only for information, and aren't settled, since the energy of one of its two charges isn't. At a charge of 0 the defect can capture a hole from the valence-band top, which frees 0.96 eV. The atoms then move, by 2.3 amu^½ Å in mass-weighted distance, and give 0.19 eV to phonons, so the emission peaks at 0.77 eV. By the forces that set off that motion, the phonons' mean energy is 32 meV, and so the Huang–Rhys factor is 6.0. That makes the band 0.19 eV wide at half its height in the cold, and 0.25 eV at 300 K. The two states' parabolas cross 0.76 eV up, which is the classical barrier to capture without light. Any error in HSE06's gap passes into these energies.", "At a charge of 0 the electron is loosely trapped. In our tests such ones came out up to 1.1 eV deeper than in HSE06, so that charge's energy and levels aren't settled. That charge may be the lowest in mid-gap, so the energy there isn't settled.", "These numbers aren't settled, and are only for information. The charges that came out stable are +1, 0 and −1. With the Fermi level at the valence-band top, the formation energy came out at 2.30 eV at a charge of 0. A localised carrier's energy is from an orbital of the distorted cell without it, and moves with its band edge from r²SCAN to HSE06. Counted from the valence-band top, the runs put the level (+1/0) at 0.96 eV and the level (0/−1) at 1.21 eV. In mid-gap the formation energy came out at 2.03 eV.", "The remaining notes are on the crystal's structure and ground state.", "Only estimates put some other structures of this formula higher, so one may still be lower. They rest on stored DFT results in VASP's r²SCAN+rVV10, shifted by a fit to the scale of our DFT code's r²SCAN+rVV10. Only the shift depends on structures that a learned potential relaxed.", "At its size, the gap in r²SCAN+rVV10 is typically 20 to 40% too narrow, by our tests, and can be under half the real one."]}, "run_times": {"this_property": ["Our DFT code, r²SCAN single point, 2 runs (6 atoms): 6 s (98 k-points) and 8 s (432 k-points) on 4 vCPUs (AMD EPYC).", "Our DFT code, r²SCAN single point with band energies, 4 runs (6 atoms): from 5 s (225 k-points, bands at 4 k-points) to 11 s (98 k-points, bands at 96 k-points) on 4 vCPUs (AMD EPYC), summing to 30 s.", "Our DFT code, HSE06 single point with band energies (6 atoms, 225 k-points, bands at 4 k-points): 71 s on 16 vCPUs (Intel Xeon).", "Our DFT code, r²SCAN DFPT Γ-point phonons, permittivity and Born charges with their ground state (6 atoms, 225 k-points, further k-points of its own for the field's response): 32 s on 4 vCPUs (AMD EPYC 9R45).", "pydefect, finite-size charge corrections, 17 runs: 2 to 4 s each on 4 vCPUs, summing to 42 s.", "Its runs, timed or not, include those on the perfect crystal, and any on an element, but not those behind its hull of competing phases."]}}